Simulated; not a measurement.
{"formula": "CaFeSn(PO4)3", "space_group": "R3c", "property": "electric field gradients and quadrupole couplings", "method": {"name": "r²SCAN+U (U = 2.5 eV on Fe)", "program": "dft", "known_error": "In our tests on 74 crystals, none a known magnet or with a U, 83 quadrupole couplings lay typically 10% from the measured ones, but small ones can be far off, and in four salts with nearly degenerate d orbitals Fe's Mössbauer splittings were mostly 1.6 to 3 times too large."}, "notes": ["The gradients are for atoms at rest. Vzz is the tensor's principal value of largest size. A coupling is the size of eQVzz/h, for the isotope's tabulated quadrupole moment Q (Stone, IAEA, INDC(NDS)-0833, 2021). A site's number counts its element's sites in the structure's order.", "Spin–orbit coupling is left out, which can move the gradients at and beside Sn. In our tests it moved some heavy elements' by next to nothing, and Bi's in Bi₂Se₃ by over half.", "The gradients are those of the magnetic state, whose order, uneven filling of the orbitals or slight distortion can give a site a gradient or an asymmetry that the structure's symmetry forbids. Where it makes a site's atoms differ, the largest is given. An NQR line leaves out the hyperfine field of that order, which would split it.", "The remaining notes are on the crystal's structure and ground state.", "In our tests on oxides, the gap in r²SCAN with a U missed measured ones by 0.5 eV on average, and was about as often too wide as too narrow.", "r²SCAN+U can choose the wrong magnetic order, or give one to a crystal that really has none."], "caution": "Some of these results are doubtful; see the notes after them.", "values": {"sites": {"Ca": {"Vzz_1e21_V_per_m2": -5.0, "asymmetry": 0.0, "isotope": "43Ca", "quadrupole_coupling_size_MHz": 4.93, "highest_NQR_line_MHz": 1.06}, "Fe": {"Vzz_1e21_V_per_m2": 0.58, "asymmetry": 0.0}, "Sn": {"Vzz_1e21_V_per_m2": 0.31, "asymmetry": 0.0}, "P": {"Vzz_1e21_V_per_m2": -1.61, "asymmetry": 0.86}, "O1": {"Vzz_1e21_V_per_m2": 10.2, "asymmetry": 0.18, "Vzz_axis": "towards a neighbouring P", "isotope": "17O", "quadrupole_coupling_size_MHz": 6.3, "highest_NQR_line_MHz": 1.88}, "O2": {"Vzz_1e21_V_per_m2": 10.6, "asymmetry": 0.63, "Vzz_axis": "at 13° to its shortest bond (to P)", "isotope": "17O", "quadrupole_coupling_size_MHz": 6.54, "highest_NQR_line_MHz": 1.84}, "O3": {"Vzz_1e21_V_per_m2": 12.2, "asymmetry": 0.27, "Vzz_axis": "at 13° to its shortest bond (to P)", "isotope": "17O", "quadrupole_coupling_size_MHz": 7.54, "highest_NQR_line_MHz": 2.23}, "O4": {"Vzz_1e21_V_per_m2": 9.48, "asymmetry": 0.45, "Vzz_axis": "towards a neighbouring P", "isotope": "17O", "quadrupole_coupling_size_MHz": 5.87, "highest_NQR_line_MHz": 1.7}}}, "structure": {"cell": {"a": 8.639, "c": 21.997}, "sites": [["Ca", "6a", 0, 0, -0.0001], ["Fe", "6a", 0, 0, 0.1445], ["Sn", "6a", 0, 0, 0.35], ["P", "18b", 0.0013, 0.2936, 0.246], ["O", "18b", 0.0072, 0.1973, 0.1894], ["O", "18b", 0.0172, 0.184, 0.9134], ["O", "18b", 0.1423, 0.4566, 0.9719], ["O", "18b", 0.1686, 0.4789, 0.2472]], "relaxed_in": "r²SCAN+U (U = 2.5 eV on Fe)", "starting_structure": "a calculated one from the Materials Project"}, "ground_state": {"method": "r²SCAN+U", "program": "dft", "energy_above_hull_meV_per_atom": 0, "magnetic_order": "antiferromagnetic"}, "notes_on_the_results": {"notes": ["By Löwdin's projections, O1's p orbital along the axis of Vzz holds 1.58 electrons, and the two across it 1.80 each on average; O2's p orbital along the axis of Vzz holds 1.53 electrons, and the two across it 1.80 each on average; O3's p orbital along the axis of Vzz holds 1.52 electrons, and the two across it 1.82 each on average. These counts move charge from anions to cations, so they compare only between sites with like neighbours, and to about 0.03 electron. In our tests such counts followed large changes of a gradient, but not always those of about 10%.", "Where the asymmetry is near 1, Vzz's sign and axis say little."]}, "run_times": {"this_property": ["r²SCAN+U single point with electric field gradients (36 atoms, 108 k-points, spin-polarised): 63 s on 16 vCPUs (AMD EPYC).", "r²SCAN+U single point (36 atoms, 108 k-points, spin-polarised): 1.7 min on 16 vCPUs (AMD EPYC).", "Together these used 44 vCPU-minutes."]}}